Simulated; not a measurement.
{"formula": "RbLaPtO3", "space_group": "C2/m", "property": "relaxed structure and formation energy", "method": {"name": "r²SCAN", "program": "dft", "known_error": "On oxides and halides in our tests, it missed measured formation enthalpies by 0.07 eV per atom and volumes by 1% on average. Its competing phases and elements may have used any of our builds. Put on one zero, their energies agreed within 0.13 meV per atom in nine of ten, but about one magnetic run in fifty ended in another state."}, "notes": ["A learned potential took the relaxation's first steps, and DFT finished it. No distortion of lower symmetry was looked for, except any that an order of spins or orbitals brings, so the crystal may be unstable against one.", "The values with spin–orbit coupling rest on a further run, with no atom moved. All the others leave it out.", "The hull is built from a list of measured and predicted phases of these elements, in the same method. Most of those were relaxed by a learned potential and then loosely by DFT, which in a few left the potential's cell as it was.", "In our tests the cohesive energies of 22 transition metals missed by 0.4 eV per atom on average, and a compound carries its elements' errors in proportion.", "A label such as O1 counts that element's sites, in the structure's order.", "The formation energy is relative to bcc Rb, double hcp La, fcc Pt and O₂ molecules.", "Our list of phases has no other structure of this formula, so none was compared."], "caution": "Some of these results are doubtful; see the notes after them.", "structure": {"cell": {"a": 13.525, "b": 3.992, "c": 7.918, "beta": 105.54}, "sites": [["Rb", "4i", 0.1388, 0, 0.0611], ["La", "4i", 0.1507, 0, 0.5806], ["Pt", "4i", 0.4918, 0, 0.7144], ["O", "4i", 0.0073, 0, 0.3171], ["O", "4i", 0.3327, 0, 0.6307], ["O", "4i", 0.3512, 0, 0.2277]], "relaxed_in": "r²SCAN", "before_relaxation": {"source": "a calculated one from the Alexandria database", "space_group": "C2/m", "cell": {"a": 13.598, "b": 4.017, "c": 8.073, "beta": 105.36}, "sites": [["Rb", "4i", 0.1397, 0, 0.0619], ["La", "4i", 0.1508, 0, 0.5801], ["Pt", "4i", 0.4912, 0, 0.7135], ["O", "4i", 0.008, 0, 0.3234], ["O", "4i", 0.3313, 0, 0.6298], ["O", "4i", 0.3509, 0, 0.2309]]}}, "values": {"formation_energy_eV_per_atom": -2.142, "energy_above_hull_meV_per_atom": 28, "cohesive_energy_eV_per_atom": 5.29, "band_gap_eV": 0.89, "gap_is_direct": false, "least_direct_gap_eV": 1.59, "density_g_per_cm3": 7.54, "volume_Å3_per_atom": 17.16, "magnetic_order": "none", "formation_energy_with_spin_orbit_eV_per_atom": -2.139, "band_gap_with_spin_orbit_eV": 0.92, "least_direct_gap_with_spin_orbit_eV": 1.58, "dimensions_of_bonding": 3, "is_polar": false, "nearest_neighbours_Å": {"Pt–O": 2.01, "La–O": 2.39, "Rb–O": 2.82}, "neighbours": {"Rb": "7 O at 2.82 to 3.11 Å", "La": "7 O at 2.39 to 2.65 Å", "Pt": "4 O (2 at 2.01, 1 at 2.05 and 1 at 2.08 Å) [PtO₄ square]", "O1": "2 Pt at 2.01 Å (166° apart), 2 La at 2.44 and 2.48 Å and 2 Rb at 3.03 and 3.11 Å", "O2": "1 Pt at 2.08 Å, 3 La (1 at 2.39 and 2 at 2.65 Å) and 2 Rb at 3.10 Å", "O3": "1 Pt at 2.05 Å, 2 La at 2.51 Å and 3 Rb (1 at 2.82 and 2 at 3.07 Å)"}, "shortest_distances_of_other_pairs_Å": {"La–Pt": 3.28, "Rb–Pt": 3.46, "Pt–Pt": 3.46, "Rb–Rb": 3.62, "La–La": 3.83, "Rb–La": 3.85}, "lowest_mixture_of_other_formulas": [{"formula": "Rb3Pt2O4", "space_group": "Cmcm", "share_of_atoms": 0.5, "formation_energy_eV_per_atom": -1.184, "structure_is_by_analogy": true}, {"formula": "La4PtO7", "space_group": "P-1", "share_of_atoms": 0.333, "formation_energy_eV_per_atom": -3.201, "structure_is_by_analogy": true}, {"formula": "La2O3", "space_group": "P-3m1", "share_of_atoms": 0.139, "formation_energy_eV_per_atom": -3.683, "structure_is_from": "the Materials Project"}, {"formula": "Pt", "share_of_atoms": 0.028}], "energy_above_that_mixture_meV_per_atom": 28}, "notes_on_the_results": {"notes": ["Through its 7 O, La shares edges with 5 La and 4 Pt, and a corner with 1 Pt. Through its 4 O, Pt shares edges with 4 La, and corners with 1 La and 2 Pt (Pt–O–Pt 166°). That count leaves out Rb.", "No moments survive from a start with parallel spins.", "The band gap is indirect, from the zone-boundary point k = (0.5, 0.5, 0) to the zone-boundary point k = (1, 0, 0). The least direct gap lies at the zone-boundary point k = (1, 0, 0). Here k is in the reciprocal axes of the conventional cell.", "In our tests on compounds of Rh, Ir, Pd, Pt or Au with oxygen or a halogen, so narrow a gap in r²SCAN was typically 45 to 65% narrower than HSE06's, which may itself be too wide."]}, "run_times": {"relaxation_and_ground_state": ["The learned potential PET-MAD, first guess at the structure, which DFT may not use (12 atoms): 14 s on 4 vCPUs (AMD EPYC).", "r²SCAN single point, 3 runs (12 atoms): from 17 s (60 k-points, spin-polarised) to 28 s (200 k-points) on 4 vCPUs (Intel Xeon), summing to 67 s.", "r²SCAN single point (12 atoms, 240 k-points): 12 s on 16 vCPUs (Intel Xeon).", "r²SCAN relaxation (12 atoms, 108 k-points, 7 steps): 11 s on 16 vCPUs (Intel Xeon).", "r²SCAN single point with band energies (12 atoms, 120 k-points, bands at 169 k-points): 15 s on 16 vCPUs (Intel Xeon).", "r²SCAN single point with band energies (12 atoms, 120 k-points, bands at 44 k-points): 24 s on 4 vCPUs (Intel Xeon).", "r²SCAN+SOC single point with band energies (12 atoms, 80 k-points, bands at 11 k-points): 20 s on 16 vCPUs (Intel Xeon).", "Together these used 22 vCPU-minutes."]}}